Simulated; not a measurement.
{"formula": "SnP2Se3S3", "space_group": "R3", "property": "Bader charges", "method": {"name": "r²SCAN+rVV10, with Bader's analysis of the density", "program": "our DFT code", "known_error": "In our tests on over 100 crystals, our DFT code's and VASP's mean charges of an element differed by 0.01 e in the median, and by about 0.3 e at most, in perchlorates, where our DFT code's match a calculation with all the electrons."}, "notes": ["Sites are numbered by element in the order of the structure's list, and are given only where an element's atoms differ by 0.05 e or more.", "A Bader charge is not an oxidation state: in a salt it's usually smaller, and in an alloy it also counts how the atoms share the space.", "Our own script averages the atoms' charges, and gives any maximum of the density on a bond between two like atoms of a non-metal or metalloid to those atoms.", "The values leave out spin–orbit coupling."], "caution": "The crystal's structure or ground state is in some doubt; see the notes after the results.", "structure": {"cell": {"a": 6.201, "c": 19.851}, "sites": [["Sn", "3a", 0, 0, 0], ["P", "3a", 0, 0, 0.2784], ["P", "3a", 0, 0, 0.3908], ["Se", "9b", 0.002, 0.3275, 0.7542], ["S", "9b", 0.0284, 0.6873, 0.917]], "relaxed_in": "r²SCAN+rVV10", "starting_structure": "a calculated one, made by putting other elements into a structure from the Materials Project or the Crystallography Open Database and relaxing it with the learned potential PET-OMat"}, "values": {"mean_charges_e": {"Sn": 1.48, "P": 0.83, "Se": -0.35, "S": -0.7}, "charges_of_unlike_sites_e": {"P1": 1.24, "P2": 0.41}, "mean_basin_volumes_Å3": {"Sn": 16.5, "P": 13.1, "Se": 30.1, "S": 29.1}}, "ground_state": {"method": "r²SCAN+rVV10", "program": "our DFT code", "energy_above_hull_meV_per_atom": 8, "magnetic_order": "none"}, "notes_on_the_results": {"notes": ["The remaining notes are on the crystal's structure and ground state.", "At its size, the gap in r²SCAN+rVV10 is typically 20 to 40% too narrow, by our tests, and can be under half the real one."]}, "run_times": {"this_property": ["Our DFT code, r²SCAN+rVV10 single point with Bader charges (9 atoms, 196 k-points): 30 s on 4 vCPUs (AMD EPYC)."]}}